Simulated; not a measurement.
{"what": "Modifying a surface, as before an etch: O replaced by 2 Br, on bare rutile TiO₂(110)", "coverage": "1 exchange in the cell, which is 0.9 per nm², or 1/6 for each (1×1) cell of the unreconstructed face", "series": "The coverage changes, through 1, 2, 3, 4 and 6 in the cell.", "method": "Plane-wave PAW DFT in our DFT code, with a smooth cutoff centred on 570 eV, a Γ-centred 2×2 mesh, a dipole correction, and Gaussian smearing of 0.02 eV, extrapolated to zero. Slabs and gases were relaxed in r²SCAN+rVV10. RPBE, rev-vdW-DF2 and HSE06 are single points on the r²SCAN+rVV10 structures and lattice, and of those only rev-vdW-DF2 has dispersion. The cell keeps the untreated lattice, so a modified layer can be strained. Energies have no zero-point, thermal or spin–orbit terms, and none is a barrier. Each slab's energy had a search for lower electronic states, spin-polarised ones included (a lighter one in HSE06). Each gas is the lowest of a few shapes, in each functional's own lowest spin, which needn't be the measured ground state.", "starting_surface": "Ti₃₆H₁₂O₇₈, over 114.8 Å². The slab was cut from the bulk crystal, with 3 trilayers, of which the lowest is held. Its back has split water, which stands in for the crystal below. Binding on this face swings with the number of layers. On the bare slab, split water is bound about 0.1 eV (8%) more strongly than the mean for six and seven layers, and NH₃ within 2% of it. The slab's highest filled level lies in its lower half, about 0.3 eV inside the upper half's gap.", "search": "Basin hopping with short anneals, on the learned potentials PET-MAD-XS and PET-MAD-S (1.6), which have no spin, tried 5,762 structures, with the added atoms on the surface, in its bonds and beneath it. The lowest structures with other added elements were also tried here, first on a learned potential. The surface's own atoms could move, but none was added or lost beyond the exchange, which fixes only the net composition. A structure didn't count if a molecule had come off, if two like added atoms had bonded, if one lay among the held atoms, or if it stood over 6 Å above the starting top. DFT calculated 7 of them and relaxed 2, with PET-MAD-S choosing the optimiser's steps. The lowest in this cell needn't be the real surface's form, nor one that it can reach.", "known_errors": "This surface's values haven't been checked against measurements. On elemental metals, r²SCAN+rVV10 overbound 14 measured adatoms by a mean 12% of their bonds (0.41 eV), and RPBE erred by 5%. Against nine measured enthalpies of reactions among main-group gases, the bare electronic energies were off by a mean 2% (0.16 eV) in r²SCAN+rVV10, 8% in RPBE, 5% in rev-vdW-DF2 and 2% in HSE06. Against four of tungsten's fluorides, which also lack spin–orbit coupling, r²SCAN+rVV10 overbound by a mean 7% (0.9 eV). Removal energies haven't been checked against measurements, and aren't etch rates. They can jump by several eV between coverages, with how well the hole heals. Of about 1,600 whose remaining atoms another calculation also reached, a fifth were over 10% lower with the rest in its lowest known form. RPBE's removal energies can be far below the others'. In one test each on Si, TiN and HfO₂, relaxing the slabs in RPBE at its own volume raised them by 1, 5 and 19% (up to 0.65 eV), which closed under a fifth of that difference. A second search, twice as hard and from another seed, ended over 0.05 eV a cell above or below the first in 3 of 78 plain overlayers, and in 33 of 76 rebuilt layers. Those 33 differed by a median 3% of the mean reaction energy (0.04 eV), and four by over 10%. On the same structures and one k-point, VASP differed from our DFT code by a mean 0.7% in both 173 reaction energies (0.01 eV) and 100 removal energies (0.03 eV). Lower structures can still have been missed. A rebuilt layer's shift of levels depends on the structure that its search ended in, which all the methods share. In 76 such layers a second search moved it by a mean 22% (0.24 eV) in r²SCAN+rVV10, and by up to 2 eV, with a change of sign. It moved 78 plain overlayers' shifts by a mean 4%, and seven of those by 0.05 to 0.5 eV.", "lowest_structure_in_r²SCAN+rVV10": "Back bonds broken in the cell, besides those of the atoms that were exchanged: 1. Added atoms that lie beneath a neighbour: 0.", "reaction_energies_eV (negative is downhill)": [{"reaction": "O(surface) + 2 HBr(g) → 2 Br(surface) + H₂O(g)", "mean_from_the_starting_surface": {"r²SCAN+rVV10": -1.35, "RPBE": -0.5, "rev-vdW-DF2": -1.15, "HSE06": -0.98}, "methods_on_its_sign": "they agree"}, {"reaction": "O(surface) + Br₂(g) → 2 Br(surface) + 1/2 O₂(g)", "mean_from_the_starting_surface": {"r²SCAN+rVV10": 0.09, "RPBE": 0.91, "rev-vdW-DF2": 0.39, "HSE06": 0.55}, "methods_on_its_sign": "they agree"}], "the_modified_layer": {"about": "All in r²SCAN+rVV10, as means over each group. For the surface's own atoms, two numbers are the values before and after the modification. Bonds are judged by distance. A back bond joins two of the starting surface's atoms, other than H and terminal groups, and counts as broken once it's 25% longer or another atom has gone into it. ICOHP (more negative for a stronger covalent bond, and not a bond energy) and the bond order ICOBI come from our DFT code's own, still provisional projection, and compare only between bonds of the same elements. Bader's charges are left out where their basins are in doubt. Löwdin's depend on the projection, and show only trends.", "added_atoms": [{"atoms": "1 Br, bonded to 2 Ti", "height_over_those_Å": 2.03, "Bader_charge_e": -0.58, "Löwdin_charge_e": -0.31, "Br–Ti": {"length_Å": 2.616, "ICOHP_eV": -2.42, "ICOBI": 0.45}}, {"atoms": "1 Br, bonded to 1 Ti", "height_over_those_Å": 2.36, "Bader_charge_e": -0.45, "Löwdin_charge_e": -0.21, "Br–Ti": {"length_Å": 2.362, "ICOHP_eV": -4.51, "ICOBI": 1.1}}], "lowest_and_highest_added_atom_over_the_starting_top_Å": [0.82, 1.42], "mean_distance_to_the_nearest_like_added_atom_Å": {"Br": 4.36}, "the_surface's_atoms": [{"atoms": "3 Ti, bonded to 1 Br of the added atoms", "rise_Å": 0.07, "Bader_charge_e": [2.33, 2.29], "change_of_Löwdin_charge_e": -0.08, "back_bonds_an_atom": {"before": 5.7, "kept": 4.7, "broken": 0.3, "lost_in_the_exchange": 0.7}, "kept_back_bonds": {"to": "O", "length_Å": [1.991, 1.953], "ICOHP_eV": [-3.94, -4.34], "ICOBI": [0.577, 0.654]}}], "broken_back_bonds_in_the_cell": 1}, "levels_eV": {"about": "The edges are the highest filled and lowest empty levels on the mesh, from the vacuum over the top face. The whole slab's are often states of its untreated back, so the upper half's take only levels with a third or more of their weight above about the starting slab's middle, and can jump by 1 eV or more as a level crosses that share. They are a thin slab's, which may be surface states, and aren't the bulk's ionisation energy or electron affinity.", "edges": {"r²SCAN+rVV10": {"before": {"whole_slab": [-7.53, -5.29], "upper_half": [-7.93, -5.29]}, "after": {"whole_slab": [-7.82, -5.62], "upper_half": [-7.82, -5.6]}}, "HSE06": {"before": {"whole_slab": [-8.27, -4.87], "upper_half": [-8.65, -4.87]}, "after": {"whole_slab": [-8.35, -5.21], "upper_half": [-8.35, -5.19]}}}, "rise_of_the_vacuum_level_over_the_held_atoms'_potential": {"r²SCAN+rVV10": 0.39, "RPBE": 0.4, "rev-vdW-DF2": 0.33, "HSE06": 0.39}}, "other_structures": {"others_that_r²SCAN+rVV10_relaxed_to_within_0.01_to_0.2_eV_a_cell": 1}, "structure": {"about": "Relaxed in r²SCAN+rVV10, in Cartesian Å, and without its 84 deepest atoms.", "cell": [[10.972, 0.0, 0.0], [3.312, 10.46, 0.0], [0.0, 0.0, 30.0]], "added": ["Br 3.33 10.41 13.50", "Br 2.86 6.11 12.90"], "others": ["O 7.65 9.60 12.08", "O 6.69 0.86 12.08", "O 9.05 2.58 12.07", "O 11.41 4.32 12.04", "O 5.27 7.87 12.03", "Ti 3.33 10.46 11.14", "Ti 5.52 0.01 11.00", "Ti 7.86 1.72 10.99", "Ti 6.50 8.75 10.99", "Ti 10.20 3.43 10.99", "O 6.68 3.37 10.95", "O 7.64 7.08 10.95", "O 10.02 8.81 10.95", "O 4.31 1.64 10.95", "O 9.06 5.10 10.94", "O 5.24 5.36 10.93", "O 2.85 3.61 10.93", "O 11.46 6.82 10.92", "O 9.05 0.08 10.92", "O 11.46 1.86 10.91", "O 5.28 10.35 10.90", "O 2.87 8.55 10.88", "Ti 12.50 5.12 10.88", "Ti 4.20 7.07 10.86", "Ti 7.16 5.21 10.63", "Ti 11.95 8.69 10.62", "Ti 2.39 1.72 10.62", "Ti 4.75 3.50 10.62", "Ti 9.54 6.98 10.62", "O 2.87 6.08 9.59", "O 6.68 0.86 9.53", "O 7.65 9.57 9.52", "O 9.06 2.61 9.52", "O 11.45 4.35 9.52", "O 5.27 7.82 9.51", "O 3.33 10.46 8.84", "O 7.16 5.22 8.84", "O 4.77 3.48 8.83", "O 9.53 6.97 8.83", "O 11.90 8.70 8.83", "O 2.41 1.74 8.83"]}, "beyond_DFT": {"method": "The RPA is exact exchange and the random-phase approximation's correlation on PBEsol's orbitals, in our DFT code, as single points without spin on the r²SCAN+rVV10 structures, and rSE adds renormalised single excitations. The slabs have one shifted k-point, or 2×2 where that needed a large correction, and 10 Å or more of vacuum, and the response a cutoff of 200 eV, with our DFT code's own corrections for the mesh and that cutoff. A 2×2 mesh moved three such energies by at most 2%, and six with large corrections by 1 to 22% (about 0.02 eV at most). 400 eV moved three on Si(100) by about 1%. These values haven't been checked against measurements.", "k_mesh": "1×1", "reaction": "O(surface) + 2 HBr(g) → 2 Br(surface) + H₂O(g)", "mean_from_the_starting_surface_eV": {"RPA": -1.21, "RPA+rSE": -1.46}, "doubts": ["rSE may overbind on a metal with an empty d shell: against 13 measured adsorptions on TiO₂ it did so by a mean 29% (0.23 eV), where the plain RPA erred by 8%."]}, "run_times": ["r²SCAN+rVV10 relaxation of the starting surface in our DFT code, with other functionals' single points (126 atoms): 2,396 s on 16 vCPUs (Intel Xeon).", "r²SCAN+rVV10 relaxations of a gas in our DFT code, with other functionals' single points, 4 runs (2 to 3 atoms): 143 to 800 s each on 8 vCPUs (AMD EPYC).", "relaxations with the treatment undone, on the learned potential PET-MAD-S (1.6): 168 s on 16 vCPUs (Intel Xeon).", "HSE06 single points in our DFT code, from r²SCAN+rVV10's states, 2 runs (126 to 127 atoms): 1,237 to 1,884 s each on 32 vCPUs (AMD EPYC 9755, Intel Xeon).", "basin hopping on the learned potentials PET-MAD-XS and PET-MAD-S (1.6), 2 runs (127 atoms): 1,023 to 1,511 s each on 16 vCPUs (AMD EPYC).", "r²SCAN+rVV10 relaxations of a coverage's candidates in our DFT code, with other functionals' single points (127 atoms): 1,458 s on 16 vCPUs (Intel Xeon).", "relaxations with a learned potential, and not DFT (127 atoms): 2 s on one shared H100.", "a look for atoms to remove, on the learned potential PET-MAD-S (1.6): 1 s on 16 vCPUs (Intel Xeon 6975P-C).", "the RPA on PBEsol's orbitals, in our DFT code, 3 runs (3 to 127 atoms): 14 to 50 s each on one H100.", "the RPA on PBEsol's orbitals, in our DFT code (2 atoms): 13 s on one H200."]}